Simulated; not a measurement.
{"formula": "Na3Np2MoN6", "space_group": "C2/m", "property": "refractive index and optical absorption", "method": {"name": "r²SCAN by independent particles, moved to HSE06's gap, without excitons, local fields, phonons or spin–orbit coupling", "program": "dft"}, "notes": ["Optical spectrum by independent particles, in the DFT code with r²SCAN, without excitons, local fields, phonons or spin–orbit coupling. Every transition is moved up by 0.03 eV, which makes the least direct gap 0.17 eV, as in HSE06. That is also its band gap.", "In a magnet one shift for all transitions is crude, and those within an ion's own shell, which colour many such crystals, are missing. With Np, spin–orbit coupling could lower the edge by anything from almost nothing to about 1.2 eV, and no value from this spectrum is corrected for that. If p, d or f levels of Np form a band edge, spin–orbit coupling mixes them, which can brighten a weak or forbidden transition, though not one that parity forbids, and can shrink the spread between polarisations. r²SCAN misplaces the f levels of Np, so the transitions from or to them are unreliable.", "The remaining notes are on the crystal's structure and ground state.", "A partly filled 5f shell has several states in r²SCAN, and a calculation can end in one that is up to 0.1 eV per atom above the lowest, with another gap and another ranking of the magnetic orders.", "The ground state's moments on neptunium are the spins alone, without the orbital moments that spin–orbit coupling brings. The real moments on neptunium, and their order, may be quite different, or they may vanish.", "r²SCAN puts the filled 5f levels of neptunium too high and the empty ones too low, so the real gap may be much wider than r²SCAN's.", "The ground state's two gaps alone don't show whether spin–orbit coupling has inverted the bands.", "r²SCAN can choose the wrong magnetic order, or give one to a crystal that really has none."], "caution": "Some of these results are doubtful; see the notes after them.", "values": {"refractive_index_at_589_nm": null, "onset_of_direct_absorption_at_1_per_μm_eV": null}, "structure": {"cell": {"a": 5.744, "b": 9.954, "c": 5.934, "beta": 108.61}, "sites": [["Na", "2a", 0, 0, 0], ["Na", "4g", 0, 0.3411, 0], ["Np", "4h", 0, 0.1669, 0.5], ["Mo", "2d", 0, 0.5, 0.5], ["N", "4i", 0.2383, 0, 0.6896], ["N", "8j", 0.2246, 0.3382, 0.6902]], "relaxed_in": "r²SCAN", "starting_structure": "a calculated one from the Alexandria database"}, "ground_state": {"method": "r²SCAN", "program": "dft", "energy_above_hull_meV_per_atom": 50, "magnetic_order": "antiferromagnetic", "kind_of_order_is_decided_in_this_method": false}, "notes_on_the_results": {"notes": ["The unshifted direct gap is under 0.15 eV. The dipoles grow as one over that gap, and a shift doesn't shrink them, so the absorption near the edge can be far too high. So none of the figures in these notes is given as a value.", "The transition across r²SCAN's least direct gap is weak: its Kane energy 2|p|²/m is 0.66 eV, as a mean over polarisations. No transition at that point up to 3.0 eV higher has a mean Kane energy of 1 eV. But absorption is strong just above that gap, from transitions at other k-points, so this one doesn't describe the edge, which is given no Kane energy.", "Averaged over polarisations, absorption reaches 1 per μm (10⁴ cm⁻¹) at 0.17 eV, which is at the band gap of 0.17 eV, and 10 per μm at 0.18 eV. At 589 nm (2.10 eV) it is 8.7 per μm.", "Some polarisation reaches 1 per μm at 0.17 eV, and at 0.98 eV all of them do, a spread of 0.80 eV. The first polarisation lies along b and the last perpendicular to the ab plane, 90° apart.", "Up to 7 eV, the mean ε₂, smoothed by 0.1 eV, has peaks of 97 at 0.3 eV and 7.6 at 2.8 eV.", "With the ions held, the mean permittivity is 101.62 in the static limit, for a long-wave index of 10.08 and a birefringence of 9.920. At 589 nm the mean refractive index is 2.61 (2.49 nearly perpendicular to the ab plane, 2.65 at 4° from a and 2.70 along b), with a birefringence of 0.207. That photon's energy lies above the direct gap, so the index there is the real part of a complex one, and can change fast with the wavelength. The mean index rises by 0.3961 from 656 to 486 nm, for an Abbe number of 4.1, which doesn't count, since the crystal absorbs at or near those wavelengths.", "Sunlight (AM1.5G) offers 69.0 mA/cm² above the band gap of 0.17 eV, of which a film 500 nm thick on a mirror, with no reflection at its front, absorbs 69.0. With only the radiative loss of a perfect absorber with that gap, the film's efficiency would be 0.9%.", "HSE06 can hold up moments and open a false gap in a compound of a 4d or 5d metal that is really a metal, as many ruthenates and molybdates are.", "The remaining notes are on the crystal's structure and ground state.", "The magnetic order is undecided, since the lowest states are too close to rank with confidence.", "The gap depends on the order: in r²SCAN and on the same k-points, another state, with a net moment of 5.0 μB per formula unit, has a gap that is 0.07 eV narrower."], "on_the_method": {"known_error": "Our tests don't cover a spectrum that fails its checks."}}, "run_times": {"this_property": ["HSE06 single point with band energies, 4 runs (24 atoms, 30 k-points, spin-polarised): from 12 min (bands at 10 k-points) to 15 min (bands at 7 k-points) on 16 vCPUs (Intel Xeon), summing to 56 min.", "PBEsol+U single point, 6 runs (24 atoms, 12 k-points, spin-polarised): 46 s to 5.1 min each on 4 vCPUs (Intel Xeon), summing to 14 min.", "PBEsol+U search for the lowest filling of the orbitals (24 atoms, 12 k-points, spin-polarised, light settings): 1.9 min on 4 vCPUs (Intel Xeon).", "r²SCAN single point with independent-particle optics, 2 runs (24 atoms, 147 k-points, spin-polarised): 2.3 min (1 k-point for the optics, 86 empty bands) and 2.6 h (128 empty bands, k·p interpolation between the k-points) on 16 vCPUs.", "Together these used 58 vCPU-hours."]}}